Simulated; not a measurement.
{"step": "Al(CH3)2Cl* → Al(CH3)2* + Cl*", "covered_by": "Cl*, 12 in the cell, or 8.6 a nm²", "face": "Al₃Ta(110)", "about": "Part of a network of reactions for the thermal atomic layer deposition of Al3Ta on itself. The slab was cut from the crystal at rev-vdW-DF2's lattice (a = 3.846, c = 8.550 Å), and is 8.1 Å thick, with its lowest 57% of atoms held and Al outermost. In rev-vdW-DF2 it had the lowest surface energy of 23 endings of 9 low-index faces that aren't polar, each in its smallest cell, at chemical potentials midway between those of the film's equilibria with its two neighbouring solids. In rev-vdW-DF2's tests of this slab with Cl, CO and an adatom, a finer k-mesh than the energies' moved an energy of adsorption by up to 0.01 eV (0.7%), a wider cell (where the site was the same) by 0.01 eV (0.6%), and more held layers by 0.04 eV (2.3%), where the percentages are of those energies' mean size.", "method": "Plane-wave PAW DFT in our DFT code. rev-vdW-DF2 made the structures and vibrations, from starts that learned potentials proposed, and r²SCAN+rVV10, optB88-vdW and RPBE are single points on those structures. optB88-vdW is close kin to rev-vdW-DF2, so their agreement shows little. RPBE has no dispersion, so it binds large fragments too weakly, to the slab and to each other. A star marks what is adsorbed. Energies are electronic, with no zero-point energy unless they say so. PET-MAD ran with D3 dispersion. The slab is Al66Ta18, with its lowest 48 atoms held, in a cell of 1.40 nm² by 25 Å, with a dipole correction. Its k-mesh is 2×2 shifted for structures and 3×3 for energies, which are extrapolated from a Gaussian smearing of 0.2 eV. Each energy had a search for lower electronic states. rev-vdW-DF2's also tested for a magnet, and the other methods have spin only where it found one. In a bond or a structure the slab's atoms are marked (s) and the layer's (l), and z is from the slab's highest atom under the layer alone. Atoms count as bonded within 1.22 times the sum of their covalent radii plus 0.1 Å, and hollows of different stacking aren't told apart. Wavenumbers are with the slab held still, so by the reduced mass the stretch of a bond to one of its atoms is too low, by up to about half where that atom is much the lighter. The layer is held still too, so the stretch of a heavy atom's bond to one of its light atoms can be several times too low. The layer's copies are spectators, and whatever the equation names is added to them. Every structure has that same count, which stay whole on the slab but are arranged anew, and its energy is taken against the layer alone, as its own search arranged it, which needn't be the lowest way. What is added can squeeze the spectators into the rest of a small cell, which can cost more than on a wide face at this coverage. Only a metal atom that is added, bare or in a complex, may bond to spectators, and not if one of its ligands is their like. Any other bond to one counts as another species, and so as another step. Whether such a layer would form, or last at a process's temperature, isn't tested here. Each reactant and product is at its lowest found, in a cell of its own with the whole layer. But Al(CH3)2Cl* was sought by landing the free molecule, so a lower form may lie behind a barrier. A path may pass through such a form, and the values still count from the given one.", "the_layer_alone_in_rev-vdW-DF2": {"copies_by_their_bonds": {"Cl to 2 Al": 7, "Cl to 2 Al and 1 Ta": 3, "Cl to 1 Al": 2}, "it_rebuilds_the_face": "It moves atoms of the slab by up to about 1.6 Å."}, "search": "The learned potential PET-MAD began 36 scans and 80 guesses with the bonds half made, tried tops in 96 further arrangements of the spectators, and refined the lowest. A further search put DFT's top on the clean face among the spectators. DFT tried only the lowest few paths, and a lower one may exist. Moves between sites, of the spectators too, are taken to be faster than the step.", "known_errors": ["Against 15 barriers of small molecules on Ru, Rh, Ir and NiAl, derived from measurements (three are those of functionals that match molecular beams, one of them RPBE), the mean absolute error was 0.41 eV (46% of the mean size) in rev-vdW-DF2, 0.50 (55%) in r²SCAN+rVV10, 0.35 (39%) in optB88-vdW and 0.16 (18%) in RPBE. On average rev-vdW-DF2 put the 7 from the gas 0.56 eV (77%) too low, the 5 splittings on the surface 0.29 eV (31%) too low and the 3 recombinations 0.28 eV (22%) too high. In rev-vdW-DF2, 29 differences between them of over 0.2 eV (0.87 on average) were 58% off, and 86% had the right sign. So rev-vdW-DF2 missed our pass mark (0.2 eV and 25%, with differences under 50% off and 85% right in sign). RPBE met it. Trends between faces are barely tested. No measured case had a halogen, a precursor or a large ligand, or was on Mo or a silicide.", "In all 26 whole reactions that were checked against tabulated enthalpies (of metal halides, carbonyls and RuO₄), all four methods put the way from the gaseous precursor to the film too far uphill, by a mean 1.6 to 1.9 eV a molecule (47% to 57% of the mean size). Their spread doesn't show this error, and how it's shared among the steps is unknown.", "That check is of clean faces. Among spectators only two values were checked, water's binding among O on Ru and CO's barrier to burning among O on Rh (with 0.44 of a layer, against the measured 0.5), and the mean absolute error was 0.18 eV (20% of the mean size) in rev-vdW-DF2, 0.33 (37%) in r²SCAN+rVV10, 0.18 (21%) in optB88-vdW and 0.27 (30%) in RPBE. These are too few for a pass.", "A lower arrangement may exist. A fragment that is no step's reactant has seldom had such a start.", "Of 161 random states and tops on covered faces, a search twice as long from another seed found one lower by over 0.1 eV for 29 (18%), by 1.12 eV at most, and only a higher one for 25. It found one for 1 of the 2 that had none.", "In 14 random cases with no spin in the narrower cells, VASP's r²SCAN+rVV10 gave the saddles' heights over their two ends within 0.008 eV of this program's on average (1.0% of their mean size), and 0.04 eV at worst."], "outcome": "The top is a saddle that was converged on DFT's forces, with a negative curvature along its mode. DFT relaxations from its two sides gave the structures before and after it. Those could stop at 0.05 eV/Å, so either may be a shelf and no true minimum.", "top_above_the_reactants_eV": {"clean": {"r²SCAN+rVV10": 0.62, "optB88-vdW": 0.59, "RPBE": 0.52}}, "top_above_the_free_molecule_eV": {"covered": {"rev-vdW-DF2": 1.61, "r²SCAN+rVV10": 1.74, "optB88-vdW": 1.55, "RPBE": 3.28, "range": "1.73 eV, 85% of their mean size (0.19 eV without RPBE)", "signs": "agree"}, "clean": {"r²SCAN+rVV10": -1.07, "optB88-vdW": -0.89, "RPBE": -0.11}}, "rise_of_the_top_from_the_clean_face_eV": {"r²SCAN+rVV10": 2.81, "optB88-vdW": 2.44, "RPBE": 3.38, "signs": "agree"}, "rates": {"about": "By transition-state theory, at kT/h over the highest in free energy of the top and the two sides, with no tunnelling, diffusion or count of equivalent paths. Where two fragments meet, a constant is per site, and is to be multiplied by both coverages. The adsorbate's atoms vibrate harmonically on a rigid slab, with imaginary modes and those under 50 cm⁻¹ raised to that, which understates the entropy of what is loosely bound. They leave out the layer's own vibrations and the entropy of its arrangements. The products apart have no energy here, so no rise to them is counted.", "°C": [200, 300, 400], "from_the_gas": {"about": "Of an ideal gas that is trapped at every collision, and then either leaves or takes this step, on 15 sites a nm². It assumes a free way to where the path begins, which may be a ready hole in the layer, so the real chance may be orders of magnitude lower.", "collisions_per_site_and_s_at_10_Pa": [8400.0, 7600.0, 7000.0], "log10_chance_per_collision_if_the_way_in_is_free": {"rev-vdW-DF2": [-23.3, -20.1, -17.9], "r²SCAN+rVV10": [-24.7, -21.3, -18.8], "optB88-vdW": [-22.6, -19.6, -17.4], "RPBE": [-41.0, -34.8, -30.3], "range": [18.4, 15.2, 12.9], "range_without_RPBE": [2.1, 1.7, 1.4]}}}, "in_rev-vdW-DF2": {"apart": {"Al(CH3)2Cl*": "Al to 3 Al and 1 Ta; C to 1 Al; Cl to 2 Al", "Cl*": "Cl to 1 Al"}, "along_the_path": {"before": {"eV_against_the_top_on_the_structures_mesh": -0.94, "parting_Al1–Cl10_Å": 2.38, "bonded": "Al to 2 Al; Cl to 1 Al"}, "top": {"eV_against_the_top_on_the_structures_mesh": 0.0, "parting_Al1–Cl10_Å": 3.16, "bonded": "Al to 1 Al; Cl to 2 Al"}, "after": {"eV_against_the_top_on_the_structures_mesh": -0.06, "parting_Al1–Cl10_Å": 4.02, "bonded": "Al to 1 Al; Cl to 2 Al"}}, "at_the_top": {"bonds_to_the_slab_Å": {"Al1–Al(s)": [2.71], "Cl10–Al(s)": [2.39, 2.45]}, "own_bonds_Å": {"Al1–C2": 1.97, "Al1–C6": 1.97}, "bader_charge_e": -0.59, "bader_charges_e": {"Al1": 1.65, "C2": -0.73, "C6": -0.71, "Cl10": -0.85}, "work_function_eV": {"the_layer_alone": 5.16, "with_it": 4.89}, "wavenumbers_cm-1": "17i 63 86 108 131 133 138 144 171 183 207 216 553 563 591 634 657 710 1155 1169 1387 1391 1396 1400 2921 2928 2980 3006 3014 3063", "to_the_nearest_spectators_Å": ["H7–Cl(l) 2.92", "Cl10–Cl(l) 3.14", "Cl10–Cl(l) 3.17"], "structure_Å": "Al1 0.00 0.00 1.78; C2 1.38 0.80 2.93; H3 1.04 0.69 3.98; H4 2.36 0.32 2.84; H5 1.52 1.88 2.73; C6 -1.40 -1.00 2.74; H7 -2.19 -1.47 2.16; H8 -1.87 -0.29 3.45; H9 -0.90 -1.77 3.36; Cl10 1.19 -2.82 1.00; Al(s) -0.32 0.66 -0.82; Al(s) -0.12 -4.71 0.17; Al(s) 2.21 -3.55 -1.03; Cl(l) -4.15 0.39 1.05; Cl(l) 3.59 -0.91 0.33; Cl(l) 0.80 -5.78 2.07"}}, "notes": ["Al(CH3)2* is bonded to a spectator, which the reactant and the top weren't allowed to be. So the two sides aren't alike, and no energy or rate is taken from the products.", "On the clean face, the saddle's mode hardly changes the reacting Al–Cl distance, so it's mainly another motion, such as a turn, a slide or an approach to the slab.", "In rev-vdW-DF2, r²SCAN+rVV10, optB88-vdW, RPBE the reactant lies above the free molecule at this structure, so barriers and rates from that state mean little there."], "doubts": ["Some of these results are doubtful; see the notes after them."], "notes_on_the_results": {"doubts": ["Al(CH3)2Cl*, with the layer, moves an atom of the slab by about 2.0 Å, so it doesn't simply lie on the face as that was cut.", "In rev-vdW-DF2 3 of 5 starts of Al(CH3)2Cl* didn't stay as they were. The lowest of those bonded to a spectator, or changed or pushed off one, 1.19 eV below the given state, which may be short-lived.", "Cl*, with the layer, moves an atom of the slab by about 1.52 Å, so it doesn't simply lie on the face as that was cut.", "In rev-vdW-DF2 1 of 5 starts of Cl* didn't stay as they were. The lowest of those moved an atom of the surface by 2.5 Å, 0.03 eV below the given state, which may be short-lived.", "The top, with the layer, moves an atom of the slab by about 1.8 Å, so it doesn't simply lie on the face as that was cut."]}, "run_times": ["a search for a fragment's layers with the learned potential PET-MAD (108 atoms): 2,797 s on 16 vCPUs (AMD EPYC).", "anneals by molecular dynamics, and relaxations with a learned potential, and not DFT (96 atoms): 98 s on one shared H100.", "relaxations with a learned potential, and not DFT (96 atoms): 2 s on one shared H100.", "rev-vdW-DF2 relaxation of a slab in our DFT code, 5 runs (96 atoms): 122 to 436 s each on 16 vCPUs (AMD EPYC, Intel Xeon).", "rev-vdW-DF2 single point on a slab in our DFT code, with a search for lower electronic states, 3 runs (96 to 106 atoms): 73 to 540 s each on 16 vCPUs (AMD EPYC, Intel Xeon).", "a search for a fragment's poses with the learned potential PET-MAD (94 atoms): 876 s on 16 vCPUs (AMD EPYC).", "a search for a step's saddles with the learned potential PET-MAD, 3 runs (94 to 106 atoms): 688 to 2,448 s each on 16 vCPUs (AMD EPYC).", "a search for a fragment's poses among spectators with the learned potential PET-MAD (106 atoms): 1,219 s on 16 vCPUs (AMD EPYC).", "rev-vdW-DF2 search for a saddle and its ends in our DFT code, with the learned potential PET-MAD choosing the steps (106 atoms): 857 s on 16 vCPUs (AMD EPYC).", "r²SCAN+rVV10 single point on a slab in our DFT code, with a search for lower electronic states, 2 runs (96 to 106 atoms): 138 to 197 s each on 16 vCPUs (AMD EPYC).", "optB88-vdW single point on a slab in our DFT code, with a search for lower electronic states, 2 runs (96 to 106 atoms): 90 to 114 s each on 16 vCPUs (AMD EPYC, Intel Xeon).", "RPBE single point on a slab in our DFT code, with a search for lower electronic states, 2 runs (96 to 106 atoms): 45 to 106 s each on 16 vCPUs (AMD EPYC, Intel Xeon).", "rev-vdW-DF2 force constants of an adsorbate by finite differences in our DFT code, 2 runs (106 atoms): 709 to 1,075 s each on 16 vCPUs (Intel Xeon)."]}